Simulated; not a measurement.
{"material": "HfRu on Si(110)", "family": "metallic compounds on silicon and germanium", "design": {"semiconductor": "Si", "face": "(110)", "contact": "HfRu"}, "name": "HfRu on Si(110)", "semiconductor": "Si", "semiconductor_face": "(110)", "contact": "HfRu", "contact_structure": "relaxed from COD 1538250", "contact_space_group": "Pm-3m", "spin": "none, so any magnetic order is left out", "terminating_element": null, "segregated_element": null, "method": "Periodic cells of alternating semiconductor and contact, each with two interfaces and its own orientation of the contact, which takes the strain. The learned potential PET-MAD chose each cell's endings and arrangement. Our DFT code then relaxed all but the semiconductor's middle in r²SCAN (PAW, 480 eV). A barrier joins r²SCAN's Fermi level to the bulk's HSE06 band edges through the electrostatic potential in that middle, with spin–orbit coupling in the valence edge. It and the interface energy are means of the cell's two interfaces. The interface energy is against the bulk semiconductor and the strained contact, whose strain energy is the learned potential's, at the chemical potentials given, and against the pure element for any added atoms. A relaxation has settled once its forces are under 0.12 eV/Å and the next step promises under 0.03 eV, or once they are under 0.35 eV/Å and two steps have gained under 0.03 eV.", "check_against_measurements": {"summary": "This method failed its comparison with measurements on such contacts. Against published barriers of 12 compound contacts on Si and Ge, half of them sputtered nitrides and most with one reading, it was 0.30 eV off (root mean square). The difference between two contacts was 0.36 eV off, which is worse than the 0.26 eV of predicting none, and had the right sign in only 7 of 18 pairs that differ by 0.2 eV or more. Three of the nitrides, including the worst miss, had an amorphous layer at the interface, which the calculation lacks, but it fails without them too. SiGe and interface energies are unchecked. So these values are this method's, and aren't known to be a real contact's.", "properties": {}}, "notes": ["every interface is clean and at 0 K; the search lets the outer 3 to 4 Å of each crystal mix, which for a reactive metal can take up most or all of the contact, as that may be only 11 Å thick", "the search is short and can miss the lowest arrangement, and the barriers have no image lowering or band bending", "the k-mesh is shifted to leave out the zone's centre, so states at a band's very edge aren't sampled; a negative barrier means that the Fermi level lies in the band, and its size is rough", "VASP supplied the band edges' small steps from the k-mesh to the true extrema, and the spin–orbit shift"], "caution": "Some of these results are doubtful; see the notes after them.", "electron_barrier_eV": 0.65, "hole_barrier_eV": 0.47, "hse06_band_gap_eV": 1.12, "interface_energy_J_per_m2": 0.82, "values_are": "means over the cells", "cells_without_a_result": 0, "barrier_standard_error_eV": 0.12, "barrier_standard_error_is": "from these cells' scatter", "chemical_potentials_against_the_elements_eV": {"Si": 0.0, "Hf": -0.86, "Ru": -0.86}, "cells": [{"contact_face": "(110)", "contact_strains_percent": [-2.8, -2.8], "area_angstrom2": 41.8, "formula": "Hf17Ru18Si56", "electron_barrier_eV": 0.53, "hole_barrier_eV": 0.59, "interface_energy_J_per_m2": 0.73, "rough_electron_barriers_at_the_semiconductors_upper_and_lower_faces_from_the_field_in_its_middle_eV": [0.59, 0.46], "depth_of_the_deepest_atom_whose_bonding_differs_from_the_bulks_angstrom": 4.0, "k_mesh": [6, 4, 1], "largest_force_eV_per_angstrom": 0.073, "relaxation_settled": true, "thickest_mixed_layer_angstrom": 2.9, "contact_atoms": 35, "contact_atoms_over_3.6_angstrom_from_the_semiconductors": 14, "structure_from_the_learned_potential": {"lattice_angstrom": [[0.0, 5.44, 0.0], [-7.693, 0.0, 0.0], [-1.527, -2.249, 39.382]], "species": ["Hf", "Hf", "Ru", "Hf", "Ru", "Ru", "Si", "Si", "Si", "Ru", "Ru", "Hf", "Si", "Si", "Hf", "Si", "Hf", "Si", "Si", "Si", "Si", "Si", "Si", "Si", "Si", "Si", "Si", "Si", "Si", "Si", "Si", "Si", "Si", "Si", "Si", "Si", "Si", "Si", "Si", "Si", "Si", "Si", "Si", "Si", "Si", "Si", "Si", "Si", "Si", "Si", "Si", "Si", "Si", "Si", "Si", "Si", "Si", "Si", "Si", "Si", "Si", "Si", "Si", "Ru", "Si", "Si", "Si", "Hf", "Ru", "Hf", "Ru", "Ru", "Si", "Ru", "Ru", "Ru", "Hf", "Hf", "Hf", "Hf", "Hf", "Hf", "Ru", "Ru", "Ru", "Hf", "Hf", "Hf", "Ru", "Ru", "Ru"], "cartesian_positions_angstrom": [[-0.213, 3.758, -14.806], [-5.343, 0.041, -14.818], [-2.783, 4.652, -14.775], [-2.705, 1.909, -14.567], [-5.296, 2.75, -14.737], [-0.169, 0.989, -14.551], [-4.088, 3.807, -12.867], [-0.788, 2.586, -12.544], [-6.315, 1.771, -12.718], [-4.204, 0.751, -12.532], [-6.54, 4.32, -12.499], [-1.546, 5.298, -12.057], [-2.8, 2.381, -11.267], [-5.16, 1.441, -10.428], [-4.532, 4.212, -10.266], [-7.082, -0.105, -10.253], [0.095, 2.633, -9.98], [-1.788, 0.679, -9.262], [-4.029, 0.728, -8.477], [-5.682, 2.38, -7.894], [-0.42, 4.581, -8.027], [-1.894, 2.694, -7.8], [-3.925, 3.946, -7.562], [-5.799, 1.353, -5.759], [-1.866, 1.396, -5.788], [-3.836, 0.029, -5.734], [0.005, -0.028, -5.826], [-3.846, 4.08, -3.846], [0.0, 4.08, -3.846], [-1.923, 2.72, -3.846], [-5.77, 2.72, -3.846], [-1.923, 1.36, -1.923], [-5.77, 1.36, -1.923], [0.0, 0.0, -1.923], [-3.846, 0.0, -1.923], [0.0, 4.08, 0.0], [-3.846, 4.08, 0.0], [-5.77, 2.72, 0.0], [-1.923, 2.72, 0.0], [-5.77, 1.36, 1.923], [-1.923, 1.36, 1.923], [-3.846, 0.0, 1.923], [0.0, 0.0, 1.923], [-3.846, 4.08, 3.846], [0.0, 4.08, 3.846], [-1.923, 2.72, 3.846], [-5.77, 2.72, 3.846], [-1.926, 1.358, 5.765], [-5.774, 1.355, 5.772], [-0.002, 0.0, 5.771], [-3.854, -0.007, 5.779], [-1.917, 2.74, 7.672], [-3.874, 4.053, 7.698], [-7.68, 4.094, 7.706], [-5.79, 2.692, 7.71], [-1.943, 1.298, 9.518], [-3.868, 0.004, 9.594], [-7.693, 5.412, 9.675], [-5.77, 1.398, 9.694], [-2.021, 2.523, 11.487], [-0.094, 3.952, 11.556], [-5.698, 2.86, 11.591], [-3.744, 4.341, 11.668], [-2.838, 0.761, 13.368], [-0.606, 5.336, 13.407], [-5.295, 1.424, 13.42], [-2.789, 3.132, 13.647], [-6.938, 3.235, 15.048], [-6.859, 0.565, 15.231], [-4.31, 5.052, 15.263], [-1.713, 4.276, 15.366], [-4.214, 2.364, 15.404], [-1.736, 1.414, 15.507], [-0.444, 2.375, 17.48], [-5.577, 4.182, 17.57], [-2.987, 0.565, 17.596], [-0.414, 5.105, 17.59], [-5.574, 1.481, 17.607], [-2.976, 3.276, 17.65], [-6.842, 3.282, 19.935], [-4.283, 5.1, 19.954], [-1.713, 1.469, 19.947], [-6.847, 0.562, 19.932], [-4.281, 2.381, 19.96], [-1.714, 4.192, 19.949], [-5.543, 1.448, 22.287], [-3.01, 3.315, 22.309], [-0.44, 5.09, 22.282], [-5.559, 4.196, 22.297], [-3.0, 0.563, 22.327], [-0.438, 2.37, 22.273]]}, "structure_relaxed_in_r2scan": {"lattice_angstrom": [[0.0, 5.44, 0.0], [-7.693, 0.0, 0.0], [-1.52, -2.315, 39.411]], "species": ["Hf", "Hf", "Ru", "Hf", "Ru", "Ru", "Si", "Si", "Si", "Ru", "Ru", "Hf", "Si", "Si", "Hf", "Si", "Hf", "Si", "Si", "Si", "Si", "Si", "Si", "Si", "Si", "Si", "Si", "Si", "Si", "Si", "Si", "Si", "Si", "Si", "Si", "Si", "Si", "Si", "Si", "Si", "Si", "Si", "Si", "Si", "Si", "Si", "Si", "Si", "Si", "Si", "Si", "Si", "Si", "Si", "Si", "Si", "Si", "Si", "Si", "Si", "Si", "Si", "Si", "Ru", "Si", "Si", "Si", "Hf", "Ru", "Hf", "Ru", "Ru", "Si", "Ru", "Ru", "Ru", "Hf", "Hf", "Hf", "Hf", "Hf", "Hf", "Ru", "Ru", "Ru", "Hf", "Hf", "Hf", "Ru", "Ru", "Ru"], "cartesian_positions_angstrom": [[-0.204, 3.839, -14.831], [-5.338, 0.105, -14.837], [-2.775, 4.671, -14.82], [-2.719, 1.958, -14.615], [-5.307, 2.798, -14.804], [-0.168, 1.075, -14.688], [-4.089, 3.827, -12.91], [-0.801, 2.641, -12.576], [-6.332, 1.755, -12.725], [-4.177, 0.765, -12.548], [-6.502, 4.29, -12.53], [-1.479, 5.384, -12.03], [-2.822, 2.394, -11.302], [-5.153, 1.586, -10.457], [-4.339, 4.379, -10.32], [-6.993, -0.136, -10.209], [0.06, 2.579, -9.969], [-1.795, 0.58, -9.313], [-4.046, 0.834, -8.46], [-5.765, 2.436, -7.84], [-0.436, 4.56, -8.047], [-1.961, 2.628, -7.842], [-3.963, 3.97, -7.58], [-5.816, 1.348, -5.739], [-1.878, 1.388, -5.793], [-3.844, 0.031, -5.735], [-0.004, -0.047, -5.827], [-3.846, 4.08, -3.846], [0.0, 4.08, -3.846], [-1.923, 2.72, -3.846], [-5.77, 2.72, -3.846], [-1.923, 1.36, -1.923], [-5.77, 1.36, -1.923], [0.0, 0.0, -1.923], [-3.846, 0.0, -1.923], [0.0, 4.08, 0.0], [-3.846, 4.08, 0.0], [-5.77, 2.72, 0.0], [-1.923, 2.72, 0.0], [-5.77, 1.36, 1.923], [-1.923, 1.36, 1.923], [-3.846, 0.0, 1.923], [0.0, 0.0, 1.923], [-3.846, 4.08, 3.846], [0.0, 4.08, 3.846], [-1.923, 2.72, 3.846], [-5.77, 2.72, 3.846], [-1.924, 1.362, 5.77], [-5.773, 1.356, 5.771], [0.0, -0.001, 5.773], [-3.851, -0.007, 5.777], [-1.911, 2.742, 7.682], [-3.872, 4.057, 7.696], [-7.676, 4.1, 7.713], [-5.788, 2.692, 7.71], [-1.937, 1.307, 9.534], [-3.86, 0.005, 9.587], [-7.686, 5.417, 9.682], [-5.767, 1.4, 9.692], [-2.024, 2.534, 11.498], [-0.08, 3.966, 11.583], [-5.67, 2.866, 11.595], [-3.713, 4.345, 11.655], [-2.847, 0.752, 13.395], [-0.596, 5.356, 13.43], [-5.304, 1.431, 13.427], [-2.767, 3.123, 13.677], [-6.941, 3.236, 15.066], [-6.849, 0.572, 15.24], [-4.316, 5.053, 15.269], [-1.708, 4.265, 15.378], [-4.248, 2.386, 15.406], [-1.744, 1.429, 15.529], [-0.447, 2.39, 17.527], [-5.584, 4.186, 17.59], [-2.993, 0.575, 17.623], [-0.423, 5.115, 17.602], [-5.575, 1.48, 17.623], [-2.99, 3.285, 17.651], [-6.84, 3.29, 19.942], [-4.283, 5.102, 19.953], [-1.716, 1.477, 19.958], [-6.851, 0.569, 19.937], [-4.283, 2.383, 19.954], [-1.712, 4.194, 19.945], [-5.548, 1.444, 22.295], [-3.017, 3.309, 22.3], [-0.443, 5.091, 22.283], [-5.56, 4.187, 22.289], [-3.0, 0.562, 22.297], [-0.44, 2.377, 22.271]]}}, {"contact_face": "(100)", "contact_strains_percent": [3.1, -2.8], "area_angstrom2": 62.8, "formula": "Hf24Ru30Si78", "electron_barrier_eV": 0.89, "hole_barrier_eV": 0.22, "interface_energy_J_per_m2": 0.88, "k_mesh": [4, 4, 1], "largest_force_eV_per_angstrom": 0.056, "relaxation_settled": true, "thickest_mixed_layer_angstrom": 0.0, "contact_atoms": 54, "contact_atoms_over_3.6_angstrom_from_the_semiconductors": 32, "structure_from_the_learned_potential": {"lattice_angstrom": [[3.846, 5.44, 0.0], [-7.693, 5.44, 0.0], [1.251, -3.634, 39.275]], "species": ["Ru", "Ru", "Ru", "Ru", "Ru", "Ru", "Hf", "Hf", "Hf", "Hf", "Hf", "Hf", "Ru", "Ru", "Ru", "Ru", "Ru", "Ru", "Si", "Si", "Si", "Si", "Si", "Si", "Si", "Si", "Si", "Si", "Si", "Si", "Si", "Si", "Si", "Si", "Si", "Si", "Si", "Si", "Si", "Si", "Si", "Si", "Si", "Si", "Si", "Si", "Si", "Si", "Si", "Si", "Si", "Si", "Si", "Si", "Si", "Si", "Si", "Si", "Si", "Si", "Si", "Si", "Si", "Si", "Si", "Si", "Si", "Si", "Si", "Si", "Si", "Si", "Si", "Si", "Si", "Si", "Si", "Si", "Si", "Si", "Si", "Si", "Si", "Si", "Si", "Si", "Si", "Si", "Si", "Si", "Si", "Si", "Si", "Si", "Si", "Si", "Ru", "Ru", "Ru", "Ru", "Ru", "Ru", "Hf", "Hf", "Hf", "Hf", "Hf", "Hf", "Ru", "Ru", "Ru", "Ru", "Ru", "Ru", "Hf", "Hf", "Hf", "Hf", "Hf", "Hf", "Ru", "Ru", "Ru", "Ru", "Ru", "Ru", "Hf", "Hf", "Hf", "Hf", "Hf", "Hf"], "cartesian_positions_angstrom": [[-1.918, 4.763, -16.42], [0.012, 7.489, -16.421], [-4.48, 6.581, -16.401], [2.575, 5.67, -16.397], [0.644, 2.941, -16.388], [-2.548, 9.31, -16.391], [-2.214, 7.04, -14.793], [0.304, 5.218, -14.79], [-4.14, 4.322, -14.779], [-1.616, 2.495, -14.775], [-4.801, 8.849, -14.727], [-6.724, 6.129, -14.703], [-4.381, 6.603, -13.21], [2.472, 5.657, -13.208], [0.586, 2.99, -13.189], [-2.492, 9.271, -13.189], [-1.925, 4.737, -13.108], [0.019, 7.522, -13.107], [-2.26, 7.175, -11.954], [0.349, 5.088, -11.953], [-4.193, 4.427, -11.925], [-1.562, 2.395, -11.923], [-5.502, 7.901, -11.494], [-4.1, 9.799, -11.495], [-2.003, 6.664, -9.653], [0.094, 5.589, -9.65], [-3.908, 5.263, -9.646], [-1.848, 1.551, -9.646], [-5.733, 6.732, -9.492], [-0.024, 0.081, -9.489], [-1.968, 8.104, -7.75], [0.057, 4.147, -7.748], [1.934, 2.731, -7.652], [-3.846, 9.519, -7.65], [-1.876, 2.807, -7.688], [-3.882, 4.005, -7.689], [-1.937, 6.783, -5.788], [-5.768, 6.799, -5.748], [-1.899, 1.389, -5.787], [-3.864, 5.418, -5.785], [0.005, 0.007, -5.746], [0.02, 5.464, -5.784], [-3.846, 4.08, -3.846], [-3.846, 9.519, -3.846], [0.0, 4.08, -3.846], [-1.923, 8.159, -3.846], [1.923, 2.72, -3.846], [-1.923, 2.72, -3.846], [-1.923, 6.8, -1.923], [-5.77, 6.8, -1.923], [-1.923, 1.36, -1.923], [-3.846, 5.44, -1.923], [0.0, 0.0, -1.923], [0.0, 5.44, -1.923], [-3.846, 4.08, 0.0], [-3.846, 9.519, 0.0], [0.0, 4.08, 0.0], [-1.923, 8.159, 0.0], [1.923, 2.72, 0.0], [-1.923, 2.72, 0.0], [-1.923, 6.8, 1.923], [-5.77, 6.8, 1.923], [-1.923, 1.36, 1.923], [-3.846, 5.44, 1.923], [0.0, 0.0, 1.923], [0.0, 5.44, 1.923], [-3.846, 4.08, 3.846], [-3.846, 9.519, 3.846], [0.0, 4.08, 3.846], [-1.923, 8.159, 3.846], [1.923, 2.72, 3.846], [-1.923, 2.72, 3.846], [-1.906, 6.822, 5.785], [-5.791, 6.778, 5.786], [-1.928, 1.354, 5.746], [-3.834, 5.459, 5.786], [-0.024, -0.027, 5.786], [-0.001, 5.442, 5.748], [-3.894, 9.434, 7.687], [-1.889, 8.236, 7.689], [-0.012, 4.068, 7.649], [-1.925, 2.72, 7.652], [-3.802, 4.135, 7.746], [-5.826, 8.094, 7.75], [-0.037, 5.504, 9.491], [1.946, 6.718, 9.49], [-3.922, 10.69, 9.644], [-1.862, 6.972, 9.642], [-3.767, 5.572, 9.65], [-5.862, 6.649, 9.65], [-0.272, 4.345, 11.5], [-1.672, 2.438, 11.5], [-1.578, 7.808, 11.924], [-4.209, 9.849, 11.924], [-3.517, 5.066, 11.954], [-6.122, 7.154, 11.954], [-3.843, 7.5, 13.113], [-5.789, 4.72, 13.115], [1.338, 3.811, 13.194], [-3.28, 2.969, 13.196], [-0.551, 1.143, 13.216], [-1.393, 5.635, 13.217], [0.949, 6.109, 14.703], [-0.974, 3.388, 14.73], [-1.635, 7.915, 14.782], [-4.158, 9.744, 14.78], [-3.562, 5.197, 14.798], [-6.077, 7.022, 14.795], [1.275, 3.856, 16.396], [-3.227, 2.926, 16.397], [-1.296, 5.655, 16.406], [-0.657, 1.127, 16.405], [-3.856, 7.473, 16.429], [-5.787, 4.747, 16.429], [0.944, 6.114, 17.996], [-4.184, 9.744, 18.026], [-1.619, 7.923, 18.035], [-0.98, 3.395, 18.002], [-6.107, 7.023, 18.028], [-3.542, 5.204, 18.037], [-3.223, 2.941, 19.637], [-0.659, 1.13, 19.633], [-5.787, 4.754, 19.652], [-1.301, 5.66, 19.643], [1.263, 3.848, 19.63], [-3.865, 7.472, 19.649], [0.94, 6.122, 21.244], [-4.187, 9.742, 21.254], [-1.623, 7.93, 21.281], [-0.983, 3.402, 21.243], [-6.11, 7.023, 21.252], [-3.546, 5.21, 21.277]]}, "structure_relaxed_in_r2scan": {"lattice_angstrom": [[3.846, 5.44, 0.0], [-7.693, 5.44, 0.0], [1.257, -3.639, 39.228]], "species": ["Ru", "Ru", "Ru", "Ru", "Ru", "Ru", "Hf", "Hf", "Hf", "Hf", "Hf", "Hf", "Ru", "Ru", "Ru", "Ru", "Ru", "Ru", "Si", "Si", "Si", "Si", "Si", "Si", "Si", "Si", "Si", "Si", "Si", "Si", "Si", "Si", "Si", "Si", "Si", "Si", "Si", "Si", "Si", "Si", "Si", "Si", "Si", "Si", "Si", "Si", "Si", "Si", "Si", "Si", "Si", "Si", "Si", "Si", "Si", "Si", "Si", "Si", "Si", "Si", "Si", "Si", "Si", "Si", "Si", "Si", "Si", "Si", "Si", "Si", "Si", "Si", "Si", "Si", "Si", "Si", "Si", "Si", "Si", "Si", "Si", "Si", "Si", "Si", "Si", "Si", "Si", "Si", "Si", "Si", "Si", "Si", "Si", "Si", "Si", "Si", "Ru", "Ru", "Ru", "Ru", "Ru", "Ru", "Hf", "Hf", "Hf", "Hf", "Hf", "Hf", "Ru", "Ru", "Ru", "Ru", "Ru", "Ru", "Hf", "Hf", "Hf", "Hf", "Hf", "Hf", "Ru", "Ru", "Ru", "Ru", "Ru", "Ru", "Hf", "Hf", "Hf", "Hf", "Hf", "Hf"], "cartesian_positions_angstrom": [[-1.915, 4.767, -16.414], [0.009, 7.486, -16.414], [-4.48, 6.58, -16.389], [2.575, 5.674, -16.387], [0.645, 2.945, -16.38], [-2.551, 9.307, -16.381], [-2.217, 7.037, -14.788], [0.312, 5.214, -14.787], [-4.145, 4.327, -14.776], [-1.608, 2.488, -14.774], [-4.799, 8.846, -14.73], [-6.722, 6.127, -14.689], [-4.364, 6.594, -13.2], [2.458, 5.661, -13.198], [0.589, 2.994, -13.175], [-2.497, 9.259, -13.18], [-1.923, 4.718, -13.106], [0.018, 7.531, -13.109], [-2.269, 7.194, -11.933], [0.356, 5.069, -11.935], [-4.19, 4.406, -11.9], [-1.567, 2.409, -11.897], [-5.482, 7.9, -11.47], [-4.111, 9.783, -11.471], [-2.008, 6.664, -9.655], [0.094, 5.588, -9.654], [-3.916, 5.247, -9.643], [-1.844, 1.564, -9.642], [-5.738, 6.732, -9.484], [-0.024, 0.078, -9.484], [-1.975, 8.101, -7.745], [0.058, 4.145, -7.747], [1.931, 2.73, -7.648], [-3.849, 9.516, -7.65], [-1.878, 2.806, -7.68], [-3.885, 4.001, -7.682], [-1.939, 6.78, -5.789], [-5.77, 6.798, -5.748], [-1.899, 1.387, -5.785], [-3.867, 5.415, -5.784], [0.004, 0.005, -5.747], [0.02, 5.462, -5.789], [-3.846, 4.08, -3.846], [-3.846, 9.519, -3.846], [0.0, 4.08, -3.846], [-1.923, 8.159, -3.846], [1.923, 2.72, -3.846], [-1.923, 2.72, -3.846], [-1.923, 6.8, -1.923], [-5.77, 6.8, -1.923], [-1.923, 1.36, -1.923], [-3.846, 5.44, -1.923], [0.0, 0.0, -1.923], [0.0, 5.44, -1.923], [-3.846, 4.08, 0.0], [-3.846, 9.519, 0.0], [0.0, 4.08, 0.0], [-1.923, 8.159, 0.0], [1.923, 2.72, 0.0], [-1.923, 2.72, 0.0], [-1.923, 6.8, 1.923], [-5.77, 6.8, 1.923], [-1.923, 1.36, 1.923], [-3.846, 5.44, 1.923], [0.0, 0.0, 1.923], [0.0, 5.44, 1.923], [-3.846, 4.08, 3.846], [-3.846, 9.519, 3.846], [0.0, 4.08, 3.846], [-1.923, 8.159, 3.846], [1.923, 2.72, 3.846], [-1.923, 2.72, 3.846], [-1.904, 6.824, 5.786], [-5.79, 6.778, 5.79], [-1.929, 1.356, 5.749], [-3.831, 5.458, 5.791], [-0.025, -0.028, 5.786], [-0.0, 5.441, 5.75], [-3.894, 9.436, 7.684], [-1.888, 8.238, 7.686], [-0.01, 4.07, 7.652], [-1.923, 2.723, 7.653], [-3.797, 4.138, 7.75], [-5.829, 8.094, 7.75], [-0.034, 5.507, 9.49], [1.944, 6.725, 9.491], [-3.928, 10.678, 9.648], [-1.856, 6.993, 9.65], [-3.764, 5.576, 9.662], [-5.866, 6.654, 9.662], [-0.291, 4.341, 11.478], [-1.662, 2.457, 11.479], [-1.583, 7.833, 11.909], [-4.205, 9.834, 11.906], [-3.505, 5.046, 11.942], [-6.13, 7.171, 11.944], [-3.85, 7.522, 13.116], [-5.792, 4.71, 13.118], [1.33, 3.807, 13.184], [-3.278, 2.98, 13.19], [-0.539, 1.14, 13.207], [-1.409, 5.647, 13.21], [0.948, 6.113, 14.7], [-0.975, 3.394, 14.741], [-1.63, 7.914, 14.786], [-4.167, 9.752, 14.784], [-3.558, 5.203, 14.799], [-6.087, 7.026, 14.797], [1.272, 3.855, 16.391], [-3.224, 2.934, 16.393], [-1.296, 5.661, 16.401], [-0.658, 1.126, 16.398], [-3.86, 7.474, 16.425], [-5.784, 4.754, 16.426], [0.945, 6.115, 17.977], [-4.184, 9.742, 18.008], [-1.615, 7.925, 18.019], [-0.978, 3.395, 17.988], [-6.107, 7.022, 18.012], [-3.539, 5.205, 18.02], [-3.221, 2.941, 19.619], [-0.66, 1.129, 19.614], [-5.784, 4.752, 19.63], [-1.299, 5.661, 19.623], [1.264, 3.851, 19.612], [-3.86, 7.473, 19.628], [0.942, 6.117, 21.222], [-4.182, 9.739, 21.232], [-1.618, 7.927, 21.264], [-0.981, 3.397, 21.221], [-6.106, 7.02, 21.229], [-3.542, 5.207, 21.253]]}}, {"contact_face": "(111)", "contact_strains_percent": [-2.8, -4.8], "area_angstrom2": 83.7, "formula": "Hf33Ru35Si105", "electron_barrier_eV": 0.38, "hole_barrier_eV": 0.74, "interface_energy_J_per_m2": 0.71, "depth_of_the_deepest_atom_whose_bonding_differs_from_the_bulks_angstrom": 3.8, "k_mesh": [4, 4, 1], "largest_force_eV_per_angstrom": 0.069, "relaxation_settled": true, "thickest_mixed_layer_angstrom": 1.8, "contact_atoms": 68, "contact_atoms_over_3.6_angstrom_from_the_semiconductors": 35, "structure_from_the_learned_potential": {"lattice_angstrom": [[-7.693, 0.0, 0.0], [-3.846, -10.879, 0.0], [2.808, 0.491, 37.47]], "species": ["Hf", "Hf", "Hf", "Hf", "Hf", "Ru", "Ru", "Ru", "Ru", "Ru", "Hf", "Hf", "Hf", "Hf", "Hf", "Ru", "Ru", "Ru", "Ru", "Si", "Si", "Si", "Si", "Si", "Ru", "Si", "Hf", "Si", "Si", "Si", "Si", "Si", "Si", "Si", "Si", "Si", "Si", "Si", "Si", "Si", "Si", "Si", "Si", "Si", "Si", "Si", "Si", "Si", "Si", "Si", "Si", "Si", "Si", "Si", "Si", "Si", "Si", "Si", "Si", "Si", "Si", "Si", "Si", "Si", "Si", "Si", "Si", "Si", "Si", "Si", "Si", "Si", "Si", "Si", "Si", "Si", "Si", "Si", "Si", "Si", "Si", "Si", "Si", "Si", "Si", "Si", "Si", "Si", "Si", "Si", "Si", "Si", "Si", "Si", "Si", "Si", "Si", "Si", "Si", "Si", "Si", "Si", "Si", "Si", "Si", "Si", "Si", "Si", "Si", "Si", "Si", "Si", "Si", "Si", "Si", "Si", "Si", "Si", "Si", "Hf", "Si", "Si", "Hf", "Ru", "Ru", "Si", "Si", "Si", "Si", "Si", "Ru", "Ru", "Ru", "Hf", "Hf", "Hf", "Hf", "Hf", "Ru", "Ru", "Ru", "Ru", "Ru", "Hf", "Hf", "Hf", "Hf", "Hf", "Ru", "Ru", "Ru", "Ru", "Ru", "Hf", "Hf", "Hf", "Hf", "Hf", "Ru", "Ru", "Ru", "Ru", "Ru", "Hf", "Hf", "Hf", "Hf", "Hf", "Ru", "Ru", "Ru", "Ru", "Ru"], "cartesian_positions_angstrom": [[-8.23, -3.05, -16.729], [-4.436, -0.862, -16.67], [-8.269, -7.332, -16.632], [-4.377, -9.584, -16.595], [-4.415, -5.194, -16.611], [-1.884, -0.809, -15.731], [-5.634, -3.026, -15.708], [-1.877, -5.267, -15.68], [-9.514, -9.554, -15.718], [-5.726, -7.282, -15.681], [-6.954, -9.507, -14.726], [-2.833, -3.024, -14.662], [-3.178, -7.509, -14.55], [-7.27, -1.196, -14.411], [-7.122, -4.844, -14.33], [-4.495, -0.796, -13.897], [-8.275, -7.284, -13.753], [-4.314, -5.245, -13.667], [-4.71, -9.725, -13.144], [-5.293, -3.027, -13.375], [-5.802, -7.281, -13.31], [-9.85, -9.84, -13.34], [-1.837, -5.159, -13.206], [-2.19, -0.897, -13.122], [-1.216, -2.97, -12.184], [-3.428, -3.564, -11.855], [-7.52, -9.698, -11.75], [-0.322, -0.755, -11.619], [-9.645, -8.034, -11.753], [-3.825, -6.544, -11.615], [-4.705, -1.493, -11.53], [-7.404, -7.004, -11.452], [-6.652, -2.891, -11.46], [-5.206, -8.424, -11.22], [-1.709, -3.936, -9.928], [-3.753, -5.226, -9.692], [-9.656, -9.414, -9.648], [-7.676, -5.55, -9.619], [-4.0, -0.12, -9.547], [-5.846, -4.119, -9.604], [-3.84, -10.821, -9.48], [-5.822, -9.617, -9.34], [-1.863, -2.741, -7.829], [-3.829, -6.713, -7.754], [-9.628, -8.118, -7.694], [-5.783, -2.78, -7.669], [-7.652, -1.383, -7.656], [-5.776, -8.077, -7.609], [-3.842, -1.457, -7.656], [-7.718, -6.792, -7.648], [-9.622, -9.517, -5.785], [-5.758, -9.513, -5.75], [-5.767, -4.105, -5.742], [-1.92, -4.048, -5.821], [-7.709, -5.421, -5.75], [-3.83, -5.432, -5.778], [-3.842, 0.001, -5.781], [0.004, -0.0, -5.759], [-7.693, -6.8, -3.846], [-3.846, -6.8, -3.846], [-3.846, -1.36, -3.846], [-7.693, -1.36, -3.846], [-5.77, -2.72, -3.846], [-1.923, -2.72, -3.846], [-5.77, -8.159, -3.846], [-9.616, -8.159, -3.846], [-5.77, -4.08, -1.923], [-1.923, -4.08, -1.923], [-5.77, -9.519, -1.923], [-9.616, -9.519, -1.923], [-3.846, 0.0, -1.923], [0.0, 0.0, -1.923], [-3.846, -5.44, -1.923], [-7.693, -5.44, -1.923], [-3.846, -1.36, 0.0], [-7.693, -1.36, 0.0], [-3.846, -6.8, 0.0], [-7.693, -6.8, 0.0], [-5.77, -8.159, 0.0], [-9.616, -8.159, 0.0], [-1.923, -2.72, 0.0], [-5.77, -2.72, 0.0], [-5.77, -9.519, 1.923], [-9.616, -9.519, 1.923], [-1.923, -4.08, 1.923], [-5.77, -4.08, 1.923], [-3.846, -5.44, 1.923], [-7.693, -5.44, 1.923], [0.0, 0.0, 1.923], [-3.846, 0.0, 1.923], [-3.846, -6.8, 3.846], [-7.693, -6.8, 3.846], [-7.693, -1.36, 3.846], [-3.846, -1.36, 3.846], [-1.923, -2.72, 3.846], [-5.77, -2.72, 3.846], [-9.616, -8.159, 3.846], [-5.77, -8.159, 3.846], [-1.892, -4.08, 5.77], [-5.773, -4.076, 5.814], [-9.627, -9.538, 5.789], [-5.805, -9.533, 5.754], [-0.032, -0.004, 5.78], [-3.852, -0.011, 5.739], [-7.701, -5.462, 5.804], [-3.825, -5.4, 5.718], [-3.897, -6.871, 7.515], [-5.886, -8.112, 7.607], [-3.741, -1.387, 7.63], [-7.71, -1.364, 7.71], [-1.872, -2.819, 7.756], [-5.758, -2.666, 7.75], [-9.587, -8.208, 7.747], [-7.746, -6.629, 7.868], [-4.67, -5.648, 9.342], [-7.367, -10.789, 9.426], [-7.725, 0.047, 9.581], [-2.51, -4.078, 9.767], [-9.494, -9.685, 9.803], [-7.167, -4.744, 9.881], [-5.66, -9.054, 9.724], [-4.748, -3.146, 9.906], [-9.999, -6.806, 9.961], [-5.597, -11.122, 11.203], [-5.336, -6.96, 11.173], [-8.011, -2.56, 11.408], [-7.818, -6.932, 11.527], [-4.006, -8.924, 11.569], [-4.382, -0.409, 11.55], [-4.196, -4.841, 11.694], [-9.32, -4.72, 12.038], [-5.503, -2.614, 12.094], [-9.301, -8.977, 12.118], [-2.805, -2.41, 12.762], [-6.58, -9.11, 12.762], [-6.964, -0.371, 12.777], [-6.69, -4.856, 13.0], [-2.971, -6.857, 13.063], [-7.99, -2.605, 13.963], [-4.228, -0.348, 13.955], [-8.079, -6.905, 14.02], [-4.137, -4.626, 14.066], [-4.128, -9.061, 14.086], [-5.457, -2.504, 14.926], [-9.298, -4.683, 14.962], [-1.62, -0.366, 14.915], [-9.291, -9.098, 14.952], [-5.476, -6.923, 14.97], [-2.876, -2.498, 15.912], [-6.756, -0.377, 15.925], [-6.74, -9.079, 15.91], [-2.903, -6.872, 15.967], [-6.723, -4.729, 15.928], [-8.03, -6.897, 16.915], [-4.172, -4.698, 16.92], [-8.011, -2.53, 16.904], [-4.167, -0.362, 16.906], [-4.172, -9.068, 16.922], [-9.296, -4.707, 17.899], [-5.45, -2.534, 17.882], [-1.606, -0.352, 17.887], [-9.297, -9.07, 17.9], [-5.463, -6.886, 17.887], [-6.741, -9.056, 18.868], [-2.885, -6.879, 18.879], [-6.748, -4.725, 18.853], [-2.868, -2.538, 18.847], [-6.73, -0.35, 18.858], [-8.039, -6.905, 19.877], [-4.17, -4.692, 19.855], [-7.992, -2.542, 19.838], [-4.171, -0.371, 19.864], [-4.158, -9.031, 19.843]]}, "structure_relaxed_in_r2scan": {"lattice_angstrom": [[-7.693, 0.0, 0.0], [-3.846, -10.879, 0.0], [2.781, 0.409, 37.568]], "species": ["Hf", "Hf", "Hf", "Hf", "Hf", "Ru", "Ru", "Ru", "Ru", "Ru", "Hf", "Hf", "Hf", "Hf", "Hf", "Ru", "Ru", "Ru", "Ru", "Si", "Si", "Si", "Si", "Si", "Ru", "Si", "Hf", "Si", "Si", "Si", "Si", "Si", "Si", "Si", "Si", "Si", "Si", "Si", "Si", "Si", "Si", "Si", "Si", "Si", "Si", "Si", "Si", "Si", "Si", "Si", "Si", "Si", "Si", "Si", "Si", "Si", "Si", "Si", "Si", "Si", "Si", "Si", "Si", "Si", "Si", "Si", "Si", "Si", "Si", "Si", "Si", "Si", "Si", "Si", "Si", "Si", "Si", "Si", "Si", "Si", "Si", "Si", "Si", "Si", "Si", "Si", "Si", "Si", "Si", "Si", "Si", "Si", "Si", "Si", "Si", "Si", "Si", "Si", "Si", "Si", "Si", "Si", "Si", "Si", "Si", "Si", "Si", "Si", "Si", "Si", "Si", "Si", "Si", "Si", "Si", "Si", "Si", "Si", "Si", "Hf", "Si", "Si", "Hf", "Ru", "Ru", "Si", "Si", "Si", "Si", "Si", "Ru", "Ru", "Ru", "Hf", "Hf", "Hf", "Hf", "Hf", "Ru", "Ru", "Ru", "Ru", "Ru", "Hf", "Hf", "Hf", "Hf", "Hf", "Ru", "Ru", "Ru", "Ru", "Ru", "Hf", "Hf", "Hf", "Hf", "Hf", "Ru", "Ru", "Ru", "Ru", "Ru", "Hf", "Hf", "Hf", "Hf", "Hf", "Ru", "Ru", "Ru", "Ru", "Ru"], "cartesian_positions_angstrom": [[-8.28, -2.996, -16.798], [-4.479, -0.793, -16.772], [-8.297, -7.306, -16.708], [-4.411, -9.517, -16.673], [-4.477, -5.123, -16.643], [-1.908, -0.806, -15.871], [-5.725, -2.936, -15.844], [-1.879, -5.195, -15.806], [-9.566, -9.507, -15.787], [-5.748, -7.265, -15.815], [-6.918, -9.493, -14.787], [-2.907, -3.021, -14.748], [-3.245, -7.408, -14.587], [-7.257, -1.048, -14.557], [-7.104, -4.861, -14.455], [-4.497, -0.737, -13.93], [-8.287, -7.26, -13.826], [-4.33, -5.268, -13.335], [-4.724, -9.706, -13.082], [-5.336, -3.021, -13.492], [-5.787, -7.31, -13.406], [-9.847, -9.753, -13.394], [-1.85, -5.145, -13.311], [-2.134, -0.896, -13.286], [-1.167, -2.964, -12.247], [-3.404, -3.481, -11.913], [-7.477, -9.673, -11.844], [-0.341, -0.763, -11.665], [-9.666, -8.064, -11.717], [-3.825, -6.554, -11.432], [-4.739, -1.494, -11.575], [-7.463, -6.995, -11.522], [-6.625, -2.904, -11.498], [-5.232, -8.374, -11.196], [-1.704, -3.928, -9.962], [-3.707, -5.24, -9.55], [-9.68, -9.452, -9.652], [-7.689, -5.549, -9.65], [-4.021, -0.12, -9.583], [-5.818, -4.145, -9.624], [-3.869, -10.866, -9.522], [-5.841, -9.633, -9.345], [-1.875, -2.759, -7.852], [-3.825, -6.73, -7.697], [-9.634, -8.148, -7.697], [-5.805, -2.792, -7.695], [-7.675, -1.386, -7.661], [-5.787, -8.086, -7.618], [-3.855, -1.472, -7.69], [-7.731, -6.801, -7.672], [-9.619, -9.53, -5.781], [-5.765, -9.516, -5.755], [-5.776, -4.101, -5.75], [-1.93, -4.049, -5.825], [-7.716, -5.426, -5.768], [-3.839, -5.431, -5.754], [-3.842, -0.02, -5.799], [0.0, -0.007, -5.761], [-7.693, -6.8, -3.846], [-3.846, -6.8, -3.846], [-3.846, -1.36, -3.846], [-7.693, -1.36, -3.846], [-5.77, -2.72, -3.846], [-1.923, -2.72, -3.846], [-5.77, -8.159, -3.846], [-9.616, -8.159, -3.846], [-5.77, -4.08, -1.923], [-1.923, -4.08, -1.923], [-5.77, -9.519, -1.923], [-9.616, -9.519, -1.923], [-3.846, 0.0, -1.923], [0.0, 0.0, -1.923], [-3.846, -5.44, -1.923], [-7.693, -5.44, -1.923], [-3.846, -1.36, 0.0], [-7.693, -1.36, 0.0], [-3.846, -6.8, 0.0], [-7.693, -6.8, 0.0], [-5.77, -8.159, 0.0], [-9.616, -8.159, 0.0], [-1.923, -2.72, 0.0], [-5.77, -2.72, 0.0], [-5.77, -9.519, 1.923], [-9.616, -9.519, 1.923], [-1.923, -4.08, 1.923], [-5.77, -4.08, 1.923], [-3.846, -5.44, 1.923], [-7.693, -5.44, 1.923], [0.0, 0.0, 1.923], [-3.846, 0.0, 1.923], [-3.846, -6.8, 3.846], [-7.693, -6.8, 3.846], [-7.693, -1.36, 3.846], [-3.846, -1.36, 3.846], [-1.923, -2.72, 3.846], [-5.77, -2.72, 3.846], [-9.616, -8.159, 3.846], [-5.77, -8.159, 3.846], [-1.891, -4.08, 5.784], [-5.78, -4.068, 5.819], [-9.616, -9.535, 5.784], [-5.781, -9.53, 5.746], [-0.012, -0.006, 5.772], [-3.829, 0.013, 5.715], [-7.7, -5.476, 5.815], [-3.832, -5.404, 5.733], [-3.93, -6.902, 7.516], [-5.898, -8.172, 7.638], [-3.722, -1.335, 7.6], [-7.723, -1.354, 7.7], [-1.881, -2.802, 7.764], [-5.72, -2.61, 7.714], [-9.596, -8.218, 7.75], [-7.735, -6.638, 7.895], [-4.714, -5.68, 9.368], [-7.395, -10.772, 9.443], [-7.742, 0.043, 9.574], [-2.512, -4.1, 9.759], [-9.524, -9.707, 9.807], [-7.214, -4.906, 9.967], [-5.768, -8.982, 9.826], [-4.826, -3.221, 9.85], [-10.051, -6.809, 9.985], [-5.621, -11.102, 11.138], [-5.447, -6.97, 11.226], [-8.096, -2.588, 11.479], [-7.925, -7.0, 11.572], [-4.106, -8.95, 11.635], [-4.424, -0.42, 11.577], [-4.3, -4.856, 11.736], [-9.431, -4.698, 12.089], [-5.571, -2.641, 12.058], [-9.381, -9.0, 12.136], [-2.891, -2.435, 12.793], [-6.687, -9.145, 12.811], [-7.014, -0.396, 12.806], [-6.808, -4.856, 13.042], [-3.012, -6.87, 13.069], [-8.077, -2.585, 14.013], [-4.288, -0.376, 13.982], [-8.116, -6.934, 14.075], [-4.228, -4.677, 14.103], [-4.214, -9.088, 14.094], [-5.533, -2.522, 14.96], [-9.376, -4.708, 15.002], [-1.696, -0.387, 14.923], [-9.361, -9.115, 14.994], [-5.542, -6.943, 14.969], [-2.96, -2.538, 15.935], [-6.816, -0.389, 15.942], [-6.813, -9.1, 15.936], [-2.967, -6.898, 15.981], [-6.806, -4.741, 15.95], [-8.095, -6.917, 16.942], [-4.25, -4.732, 16.939], [-8.083, -2.552, 16.927], [-4.24, -0.382, 16.933], [-4.246, -9.087, 16.947], [-9.366, -4.731, 17.914], [-5.524, -2.559, 17.888], [-1.676, -0.377, 17.884], [-9.37, -9.087, 17.906], [-5.526, -6.912, 17.9], [-6.804, -9.073, 18.888], [-2.946, -6.902, 18.902], [-6.823, -4.751, 18.882], [-2.945, -2.566, 18.856], [-6.802, -0.376, 18.867], [-8.092, -6.915, 19.88], [-4.24, -4.732, 19.839], [-8.086, -2.571, 19.828], [-4.239, -0.381, 19.839], [-4.232, -9.071, 19.838]]}}, {"contact_face": "(100)", "contact_strains_percent": [5.5, -5.0], "area_angstrom2": 83.7, "formula": "Hf32Ru40Si113", "electron_barrier_eV": 0.78, "hole_barrier_eV": 0.34, "interface_energy_J_per_m2": 0.95, "rough_electron_barriers_at_the_semiconductors_upper_and_lower_faces_from_the_field_in_its_middle_eV": [0.7, 0.86], "k_mesh": [4, 2, 1], "largest_force_eV_per_angstrom": 0.107, "relaxation_settled": true, "thickest_mixed_layer_angstrom": 0.0, "contact_atoms": 72, "contact_atoms_over_3.6_angstrom_from_the_semiconductors": 42, "structure_from_the_learned_potential": {"lattice_angstrom": [[3.846, 5.44, 0.0], [-11.539, 5.44, 0.0], [1.409, -3.399, 41.25]], "species": ["Ru", "Ru", "Ru", "Ru", "Ru", "Ru", "Ru", "Ru", "Hf", "Hf", "Hf", "Hf", "Hf", "Hf", "Hf", "Hf", "Ru", "Ru", "Ru", "Ru", "Ru", "Ru", "Ru", "Ru", "Si", "Si", "Si", "Si", "Si", "Si", "Si", "Si", "Si", "Si", "Si", "Si", "Si", "Si", "Si", "Si", "Si", "Si", "Si", "Si", "Si", "Si", "Si", "Si", "Si", "Si", "Si", "Si", "Si", "Si", "Si", "Si", "Si", "Si", "Si", "Si", "Si", "Si", "Si", "Si", "Si", "Si", "Si", "Si", "Si", "Si", "Si", "Si", "Si", "Si", "Si", "Si", "Si", "Si", "Si", "Si", "Si", "Si", "Si", "Si", "Si", "Si", "Si", "Si", "Si", "Si", "Si", "Si", "Si", "Si", "Si", "Si", "Si", "Si", "Si", "Si", "Si", "Si", "Si", "Si", "Si", "Si", "Si", "Si", "Si", "Si", "Si", "Si", "Si", "Si", "Si", "Si", "Si", "Si", "Si", "Si", "Si", "Si", "Si", "Si", "Si", "Si", "Si", "Si", "Si", "Si", "Si", "Si", "Si", "Si", "Si", "Si", "Si", "Ru", "Ru", "Ru", "Ru", "Ru", "Ru", "Ru", "Ru", "Hf", "Hf", "Hf", "Hf", "Hf", "Hf", "Hf", "Hf", "Ru", "Ru", "Ru", "Ru", "Ru", "Ru", "Ru", "Ru", "Hf", "Hf", "Hf", "Hf", "Hf", "Hf", "Hf", "Hf", "Ru", "Ru", "Ru", "Ru", "Ru", "Ru", "Ru", "Ru", "Hf", "Hf", "Hf", "Hf", "Hf", "Hf", "Hf", "Hf"], "cartesian_positions_angstrom": [[-5.983, 4.44, -18.344], [-3.612, 2.376, -18.341], [-1.685, 5.099, -18.328], [-4.063, 7.156, -18.333], [-6.478, 9.192, -18.317], [0.729, 3.063, -18.312], [-8.393, 6.48, -18.311], [2.645, 5.776, -18.307], [-8.121, 4.109, -16.712], [-1.478, 2.712, -16.71], [-6.206, 6.826, -16.695], [0.454, 5.434, -16.691], [-3.843, 4.764, -16.682], [-1.91, 7.493, -16.682], [-10.568, 6.131, -16.651], [-8.645, 8.851, -16.635], [0.629, 3.04, -15.12], [-6.379, 9.225, -15.121], [-8.329, 6.456, -15.098], [2.581, 5.808, -15.097], [-3.626, 2.351, -15.028], [-5.97, 4.465, -15.031], [-4.061, 7.121, -15.017], [-1.69, 5.14, -15.014], [-8.18, 4.349, -13.853], [-1.416, 2.477, -13.852], [-1.904, 7.405, -13.822], [-3.851, 4.863, -13.821], [-6.263, 7.071, -13.812], [0.514, 5.197, -13.809], [-9.901, 7.105, -13.396], [-7.39, 10.599, -13.396], [-7.819, 3.86, -11.563], [-1.912, 8.154, -11.562], [-1.777, 2.959, -11.561], [-3.838, 4.105, -11.562], [-5.885, 7.915, -11.545], [0.133, 4.345, -11.544], [1.899, 2.814, -11.39], [-7.651, 9.446, -11.391], [-7.767, 5.34, -9.68], [-1.831, 1.479, -9.678], [-1.919, 6.819, -9.631], [-3.833, 5.44, -9.632], [-5.828, 6.663, -9.599], [0.076, 5.596, -9.598], [-9.612, 6.798, -9.563], [-11.526, 5.46, -9.563], [-5.804, 8.105, -7.709], [0.048, 4.148, -7.709], [-5.771, 2.732, -7.703], [-1.871, 2.78, -7.712], [-7.731, 4.035, -7.716], [-3.831, 4.082, -7.706], [1.931, 2.73, -7.657], [-7.689, 9.52, -7.66], [-5.78, 6.779, -5.767], [-1.919, 6.807, -5.777], [-9.612, 6.797, -5.754], [-1.903, 1.389, -5.789], [-7.705, 5.417, -5.787], [-3.842, 5.439, -5.774], [-11.536, 5.447, -5.752], [0.018, 5.467, -5.764], [-7.693, 4.08, -3.846], [-3.846, 4.08, -3.846], [-7.693, 9.519, -3.846], [0.0, 4.08, -3.846], [-5.77, 8.159, -3.846], [-5.77, 2.72, -3.846], [-9.616, 8.159, -3.846], [-1.923, 2.72, -3.846], [-5.77, 6.8, -1.923], [-1.923, 6.8, -1.923], [-9.616, 6.8, -1.923], [-1.923, 1.36, -1.923], [-7.693, 5.44, -1.923], [-3.846, 5.44, -1.923], [-11.539, 5.44, -1.923], [0.0, 5.44, -1.923], [-7.693, 4.08, 0.0], [-3.846, 4.08, 0.0], [-7.693, 9.519, 0.0], [0.0, 4.08, 0.0], [-5.77, 8.159, 0.0], [-5.77, 2.72, 0.0], [-9.616, 8.159, 0.0], [-1.923, 2.72, 0.0], [-5.77, 6.8, 1.923], [-1.923, 6.8, 1.923], [-9.616, 6.8, 1.923], [-1.923, 1.36, 1.923], [-7.693, 5.44, 1.923], [-3.846, 5.44, 1.923], [-11.539, 5.44, 1.923], [0.0, 5.44, 1.923], [-7.693, 4.08, 3.846], [-3.846, 4.08, 3.846], [-7.693, 9.519, 3.846], [0.0, 4.08, 3.846], [-5.77, 8.159, 3.846], [-5.77, 2.72, 3.846], [-9.616, 8.159, 3.846], [-1.923, 2.72, 3.846], [-5.746, 6.848, 5.792], [-1.927, 6.785, 5.738], [-9.609, 6.789, 5.776], [-1.964, 1.324, 5.78], [-7.661, 5.471, 5.782], [-3.849, 5.45, 5.74], [-11.555, 5.446, 5.777], [-0.031, 5.384, 5.794], [-3.851, 4.049, 7.616], [-0.052, 3.917, 7.668], [-5.732, 8.313, 7.666], [-5.778, 2.741, 7.616], [-7.718, 9.545, 7.717], [-9.604, 8.124, 7.721], [-7.631, 4.185, 7.766], [-1.998, 2.605, 7.765], [-3.912, 5.54, 9.409], [-1.876, 6.686, 9.408], [-0.104, 5.164, 9.608], [-5.682, 7.064, 9.606], [-7.706, 10.865, 9.673], [-9.613, 6.798, 9.676], [-2.073, 1.154, 9.685], [-7.554, 5.628, 9.691], [-4.258, 4.383, 11.387], [-1.546, 7.85, 11.384], [-0.382, 4.227, 11.848], [-5.407, 7.999, 11.848], [-7.71, 9.967, 11.882], [-9.614, 7.694, 11.888], [-7.128, 5.055, 11.971], [-2.49, 1.704, 11.972], [-2.897, 6.112, 12.165], [-0.231, 1.985, 13.065], [-9.401, 4.81, 13.064], [-2.567, 3.927, 13.154], [-3.232, 8.289, 13.155], [1.71, 4.424, 13.148], [-7.499, 7.817, 13.154], [-5.087, 5.83, 13.207], [-0.705, 6.408, 13.205], [-4.826, 3.397, 14.715], [-7.685, 10.208, 14.76], [-9.645, 7.468, 14.762], [-7.284, 5.398, 14.786], [-2.357, 1.398, 14.785], [-0.44, 4.098, 14.824], [-5.356, 8.139, 14.83], [-2.899, 6.114, 14.953], [-2.659, 3.733, 16.397], [-3.144, 8.504, 16.402], [-5.099, 5.752, 16.422], [-0.703, 6.486, 16.418], [-7.494, 7.801, 16.423], [-0.242, 1.704, 16.427], [1.695, 4.436, 16.417], [-9.402, 5.096, 16.432], [-0.488, 4.099, 18.057], [-2.905, 6.126, 18.09], [-5.319, 8.153, 18.071], [-7.709, 10.203, 18.048], [-2.408, 1.374, 18.051], [-4.828, 3.406, 18.033], [-7.244, 5.438, 18.063], [-9.634, 7.487, 18.05], [-0.257, 1.706, 19.674], [-2.66, 3.748, 19.661], [-5.071, 5.782, 19.677], [-7.475, 7.818, 19.683], [1.665, 4.426, 19.668], [-0.735, 6.471, 19.665], [-3.146, 8.504, 19.674], [-9.399, 5.098, 19.685], [-0.502, 4.092, 21.296], [-2.902, 6.138, 21.302], [-5.312, 8.168, 21.322], [-7.719, 10.202, 21.296], [-2.423, 1.372, 21.296], [-4.824, 3.42, 21.293], [-7.236, 5.448, 21.324], [-9.643, 7.48, 21.301]]}, "structure_relaxed_in_r2scan": {"lattice_angstrom": [[3.846, 5.44, 0.0], [-11.539, 5.44, 0.0], [1.426, -3.406, 41.251]], "species": ["Ru", "Ru", "Ru", "Ru", "Ru", "Ru", "Ru", "Ru", "Hf", "Hf", "Hf", "Hf", "Hf", "Hf", "Hf", "Hf", "Ru", "Ru", "Ru", "Ru", "Ru", "Ru", "Ru", "Ru", "Si", "Si", "Si", "Si", "Si", "Si", "Si", "Si", "Si", "Si", "Si", "Si", "Si", "Si", "Si", "Si", "Si", "Si", "Si", "Si", "Si", "Si", "Si", "Si", "Si", "Si", "Si", "Si", "Si", "Si", "Si", "Si", "Si", "Si", "Si", "Si", "Si", "Si", "Si", "Si", "Si", "Si", "Si", "Si", "Si", "Si", "Si", "Si", "Si", "Si", "Si", "Si", "Si", "Si", "Si", "Si", "Si", "Si", "Si", "Si", "Si", "Si", "Si", "Si", "Si", "Si", "Si", "Si", "Si", "Si", "Si", "Si", "Si", "Si", "Si", "Si", "Si", "Si", "Si", "Si", "Si", "Si", "Si", "Si", "Si", "Si", "Si", "Si", "Si", "Si", "Si", "Si", "Si", "Si", "Si", "Si", "Si", "Si", "Si", "Si", "Si", "Si", "Si", "Si", "Si", "Si", "Si", "Si", "Si", "Si", "Si", "Si", "Si", "Ru", "Ru", "Ru", "Ru", "Ru", "Ru", "Ru", "Ru", "Hf", "Hf", "Hf", "Hf", "Hf", "Hf", "Hf", "Hf", "Ru", "Ru", "Ru", "Ru", "Ru", "Ru", "Ru", "Ru", "Hf", "Hf", "Hf", "Hf", "Hf", "Hf", "Hf", "Hf", "Ru", "Ru", "Ru", "Ru", "Ru", "Ru", "Ru", "Ru", "Hf", "Hf", "Hf", "Hf", "Hf", "Hf", "Hf", "Hf"], "cartesian_positions_angstrom": [[-5.992, 4.424, -18.348], [-3.608, 2.393, -18.351], [-1.689, 5.092, -18.332], [-4.063, 7.163, -18.333], [-6.481, 9.189, -18.32], [0.72, 3.061, -18.319], [-8.401, 6.478, -18.316], [2.639, 5.769, -18.318], [-8.114, 4.116, -16.693], [-1.49, 2.693, -16.7], [-6.211, 6.847, -16.687], [0.453, 5.405, -16.69], [-3.852, 4.751, -16.665], [-1.899, 7.504, -16.664], [-10.573, 6.125, -16.651], [-8.649, 8.845, -16.607], [0.603, 3.034, -15.119], [-6.361, 9.216, -15.118], [-8.348, 6.453, -15.097], [2.588, 5.799, -15.095], [-3.68, 2.189, -15.003], [-5.925, 4.623, -15.007], [-4.031, 7.151, -15.044], [-1.725, 5.094, -15.041], [-8.182, 4.37, -13.842], [-1.424, 2.453, -13.847], [-1.899, 7.164, -13.726], [-3.862, 5.085, -13.724], [-6.229, 6.99, -13.784], [0.473, 5.25, -13.785], [-9.922, 7.092, -13.375], [-7.38, 10.592, -13.374], [-7.819, 3.852, -11.574], [-1.914, 8.129, -11.565], [-1.791, 2.955, -11.576], [-3.848, 4.118, -11.564], [-5.895, 7.902, -11.555], [0.133, 4.343, -11.554], [1.896, 2.8, -11.383], [-7.661, 9.443, -11.384], [-7.771, 5.331, -9.683], [-1.84, 1.472, -9.686], [-1.923, 6.813, -9.619], [-3.841, 5.432, -9.617], [-5.831, 6.661, -9.6], [0.066, 5.583, -9.599], [-9.617, 6.788, -9.562], [-11.534, 5.454, -9.562], [-5.811, 8.1, -7.711], [0.045, 4.142, -7.711], [-5.778, 2.727, -7.701], [-1.875, 2.771, -7.721], [-7.738, 4.03, -7.72], [-3.834, 4.074, -7.701], [1.929, 2.722, -7.661], [-7.695, 9.519, -7.66], [-5.785, 6.779, -5.768], [-1.922, 6.805, -5.776], [-9.616, 6.797, -5.753], [-1.904, 1.387, -5.791], [-7.71, 5.414, -5.791], [-3.845, 5.435, -5.776], [-11.538, 5.443, -5.753], [0.017, 5.461, -5.767], [-7.693, 4.08, -3.846], [-3.846, 4.08, -3.846], [-7.693, 9.519, -3.846], [0.0, 4.08, -3.846], [-5.77, 8.159, -3.846], [-5.77, 2.72, -3.846], [-9.616, 8.159, -3.846], [-1.923, 2.72, -3.846], [-5.77, 6.8, -1.923], [-1.923, 6.8, -1.923], [-9.616, 6.8, -1.923], [-1.923, 1.36, -1.923], [-7.693, 5.44, -1.923], [-3.846, 5.44, -1.923], [-11.539, 5.44, -1.923], [0.0, 5.44, -1.923], [-7.693, 4.08, 0.0], [-3.846, 4.08, 0.0], [-7.693, 9.519, 0.0], [0.0, 4.08, 0.0], [-5.77, 8.159, 0.0], [-5.77, 2.72, 0.0], [-9.616, 8.159, 0.0], [-1.923, 2.72, 0.0], [-5.77, 6.8, 1.923], [-1.923, 6.8, 1.923], [-9.616, 6.8, 1.923], [-1.923, 1.36, 1.923], [-7.693, 5.44, 1.923], [-3.846, 5.44, 1.923], [-11.539, 5.44, 1.923], [0.0, 5.44, 1.923], [-7.693, 4.08, 3.846], [-3.846, 4.08, 3.846], [-7.693, 9.519, 3.846], [0.0, 4.08, 3.846], [-5.77, 8.159, 3.846], [-5.77, 2.72, 3.846], [-9.616, 8.159, 3.846], [-1.923, 2.72, 3.846], [-5.748, 6.85, 5.793], [-1.926, 6.788, 5.731], [-9.609, 6.797, 5.781], [-1.956, 1.327, 5.784], [-7.665, 5.473, 5.785], [-3.849, 5.451, 5.732], [-11.551, 5.443, 5.78], [-0.027, 5.389, 5.792], [-3.834, 4.041, 7.596], [-0.047, 3.934, 7.668], [-5.732, 8.305, 7.67], [-5.79, 2.759, 7.595], [-7.711, 9.549, 7.722], [-9.607, 8.131, 7.722], [-7.643, 4.197, 7.769], [-1.982, 2.602, 7.769], [-3.906, 5.53, 9.375], [-1.875, 6.711, 9.373], [-0.102, 5.196, 9.602], [-5.681, 7.043, 9.604], [-7.694, 10.841, 9.699], [-9.628, 6.837, 9.698], [-2.046, 1.157, 9.697], [-7.583, 5.643, 9.696], [-4.255, 4.395, 11.361], [-1.528, 7.842, 11.36], [-0.349, 4.292, 11.829], [-5.44, 7.947, 11.833], [-7.692, 9.814, 11.854], [-9.631, 7.861, 11.854], [-7.249, 5.203, 12.008], [-2.396, 1.606, 12.006], [-2.901, 6.126, 12.236], [-0.213, 2.224, 13.053], [-9.421, 4.573, 13.057], [-2.676, 3.904, 13.167], [-3.1, 8.349, 13.169], [1.734, 4.538, 13.142], [-7.522, 7.699, 13.146], [-5.11, 5.763, 13.202], [-0.683, 6.463, 13.198], [-4.815, 3.399, 14.815], [-7.663, 10.208, 14.757], [-9.665, 7.472, 14.756], [-7.315, 5.389, 14.829], [-2.321, 1.411, 14.82], [-0.455, 4.136, 14.835], [-5.331, 8.102, 14.838], [-2.895, 6.121, 14.992], [-2.641, 3.745, 16.462], [-3.148, 8.499, 16.467], [-5.089, 5.751, 16.473], [-0.702, 6.487, 16.468], [-7.478, 7.801, 16.433], [-0.235, 1.696, 16.455], [1.692, 4.439, 16.428], [-9.4, 5.101, 16.46], [-0.472, 4.093, 18.073], [-2.895, 6.122, 18.121], [-5.317, 8.146, 18.082], [-7.701, 10.191, 18.048], [-2.392, 1.368, 18.073], [-4.818, 3.403, 18.081], [-7.244, 5.432, 18.089], [-9.627, 7.482, 18.047], [-0.245, 1.706, 19.686], [-2.65, 3.741, 19.688], [-5.065, 5.779, 19.701], [-7.469, 7.814, 19.692], [1.676, 4.416, 19.678], [-0.722, 6.471, 19.687], [-3.138, 8.502, 19.7], [-9.394, 5.089, 19.697], [-0.485, 4.08, 21.321], [-2.891, 6.126, 21.33], [-5.305, 8.158, 21.338], [-7.708, 10.196, 21.308], [-2.408, 1.366, 21.32], [-4.812, 3.407, 21.324], [-7.228, 5.437, 21.35], [-9.633, 7.472, 21.312]]}}], "notes_on_the_results": {"notes": ["the chemical potentials given are in the middle of the range that the two crystals allow; the search could add or remove atoms at those, as if from a reservoir, and the interface energy includes what that gained; had the two crystals been their only source, with pure elements left over, the same cells would give about 1.2 J/m², or less if those elements reacted in turn", "at hole barriers under 0.25 eV the Fermi level is inside r²SCAN's own valence band, whose holes may hold the barrier up", "in 2 of its 4 cells the two crystals have mixed, so the interface isn't abrupt: the barrier there is that of the mixed layer found, and not of the contact's own crystal and face, and the interface energy includes the heat of that reaction, as far as this thin cell and short search let it go"]}, "run_times": ["structure search with the learned potential PET-MAD, 6 runs (91 to 185 atoms): 541 to 1,179 s each on 16 vCPUs (AMD EPYC).", "r²SCAN relaxation in our DFT code, 4 runs (91 to 185 atoms): 185 to 1,219 s each on 16 vCPUs (AMD EPYC, Intel Xeon).", "r²SCAN single point in our DFT code (91 atoms): 633 s on 16 vCPUs (Intel Xeon).", "r²SCAN single point in our DFT code, 3 runs (132 to 185 atoms): 174 to 282 s each on 16 vCPUs (AMD EPYC)."]}